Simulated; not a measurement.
{"formula": "BaCuF5", "space_group": "Immm", "property": "elastic stiffness", "method": {"name": "r²SCAN, from the stresses under strains of about 1% with the atoms relaxed, at 0 K", "program": "dft", "known_error": "In our tests of r²SCAN on semiconductors and insulators without moments, the bulk modulus was typically 6% from the measured one (167 crystals), and the shear modulus 4%, mostly too high (57). The strained cells have tetrahedra with Blöchl's correction."}, "notes": ["The constants are the independent ones, in Voigt's notation, with x along a and y in the plane of a and b.", "The first three moduli are a polycrystal's, as Hill's means of Reuss's and Voigt's bounds, and they give the sound speeds and the Debye temperature. The hydrostatic bulk modulus is a single crystal's, in the limit of zero pressure. The minimum conductivity is Cahill's estimate of what vibrations alone would carry in the same solid fully disordered, at high temperature, and isn't the crystal's.", "An elastically stable crystal can still have unstable vibrations."], "caution": "Some of these results are doubtful; see the notes after them.", "values": {"bulk_modulus_GPa": 53.5, "shear_modulus_GPa": 21.9, "young_modulus_GPa": 57.8, "poisson_ratio": 0.32, "elastically_stable": true, "elastic_constants_GPa": {"C11": 87.0, "C12": 39.3, "C13": 28.3, "C22": 144, "C23": 23.5, "C33": 82.9, "C44": 9.0, "C55": 14.5, "C66": 29.6}, "density_g_per_cm3": 5.12, "hydrostatic_bulk_modulus_GPa": 51.8, "bulk_modulus_bounds_GPa": [51.8, 55.2], "shear_modulus_bounds_GPa": [18.3, 25.5], "universal_anisotropy_index": 2.0, "bulk_over_shear_modulus": 2.44, "young_moduli_along_x_y_z_GPa": [70.2, 125, 72.8], "linear_compressibilities_along_x_y_z_per_TPa": [7.06, 3.6, 8.63], "longitudinal_sound_speed_km_per_s": 4.02, "transverse_sound_speed_km_per_s": 2.07, "mean_sound_speed_km_per_s": 2.32, "debye_temperature_K": 288, "minimum_lattice_thermal_conductivity_W_per_m_K": 0.79}, "structure": {"cell": {"a": 4.66, "b": 5.325, "c": 7.737}, "sites": [["Ba", "2a", 0, 0, 0], ["Cu", "2c", 0.5, 0.5, 0], ["F", "2d", 0.5, 0, 0.5], ["F", "8l", 0, 0.2389, 0.3419]], "relaxed_in": "r²SCAN", "starting_structure": "a calculated one from the Alexandria database"}, "ground_state": {"method": "r²SCAN", "program": "dft", "energy_above_hull_meV_per_atom": 73, "magnetic_order": "none"}, "notes_on_the_results": {"notes": ["The crystal is so anisotropic that its polycrystal's shear modulus, and what follows from that, is only a rough guide.", "The remaining notes are on the crystal's structure and ground state.", "Another structure of this formula, one built by analogy with a form of CuMgF₅, in space group P-1, lies 49 meV per atom below the crystal.", "In r²SCAN, a gap as narrow as this crystal's is often half the real one, or less."]}, "run_times": {"this_property": ["r²SCAN relaxation in a fixed cell for the elastic constants, 6 runs (7 atoms, 15×15×15 k-mesh): from 19 s (3 steps) to 31 s (5 steps) on 16 vCPUs (AMD EPYC), summing to 2.4 min."]}}